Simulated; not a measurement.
{"formula": "Cr7Al45", "space_group": "C2/m", "property": "magnetic ground state among collinear orders", "method": {"name": "r²SCAN", "program": "dft", "known_error": "On metals of V to Ni other than oxides and halides in our tests, it told rightly whether a magnet has a net moment or is an antiferromagnet in 82 of 96, made strong magnets' net moments 14% too large on average, and gave moments to 13 of 22 that have no magnetic order."}, "notes": ["The moments are spins alone, and a site's is that within a sphere whose radius is about 0.4 of its atom's shortest bond.", "A label such as Cr1 counts that element's sites, in the structure's order.", "r²SCAN puts the magnetic metals Cr, Fe and Co too low in energy beside many of their compounds, so one that has been made can seem unstable, most of all where that element is among its competing phases.", "r²SCAN can give a metal moments that are too large, or that the real one lacks, and can choose the wrong order."], "caution": "Some of these results are doubtful; see the notes after them.", "values": {"magnetic_order": "antiferromagnetic", "kind_of_order_is_decided_in_this_method": true, "net_moment_μB_per_formula_unit": 0.0, "site_moments_μB": {"Cr1": [1.18, -1.18], "Cr2": [0.95, -0.95], "Cr3": [0.38, -0.38]}, "list_of_orders": [{"order": "the ground state's order (spins opposed in none of the Cr3–Cr3 pairs at 2.59 Å, none at 4.36 Å, all of the Cr2–Cr3 pairs at 4.39 Å, all of the Cr1–Cr3 pairs at 4.99 Å and all of the Cr1–Cr2 pairs at 5.00 Å)", "energy_meV_per_magnetic_atom": -6.2}, {"order": "spins opposed in all of the Cr3–Cr3 pairs at 2.59 Å, none at 4.36 Å, half of the Cr2–Cr3 pairs at 4.39 Å, none of the Cr1–Cr3 pairs at 4.99 Å and none of the Cr1–Cr2 pairs at 5.00 Å", "energy_meV_per_magnetic_atom": -3.5}, {"order": "spins opposed in all of the Cr1–Cr2 pairs at 5.00 Å (0.7 to 1.0 μB on only 3/7 of the Cr)", "energy_meV_per_magnetic_atom": -1.8}, {"order": "spins opposed in none of the Cr3–Cr3 pairs at 2.59 Å, none at 4.36 Å, all of the Cr2–Cr3 pairs at 4.39 Å, none of the Cr1–Cr3 pairs at 4.99 Å and all of the Cr1–Cr2 pairs at 5.00 Å (0.2 to 0.8 μB on Cr)", "energy_meV_per_magnetic_atom": 0}]}, "structure": {"cell": {"a": 20.454, "b": 7.501, "c": 10.857, "beta": 107.5}, "sites": [["Cr", "2a", 0, 0, 0], ["Cr", "4i", 0.2506, 0, 0.2395], ["Cr", "8j", 0.085, 0.3275, 0.4176], ["Al", "2d", 0, 0.5, 0.5], ["Al", "4i", 0.0806, 0, 0.4406], ["Al", "4i", 0.0893, 0, 0.8453], ["Al", "4i", 0.1287, 0, 0.1131], ["Al", "4i", 0.2243, 0, 0.992], ["Al", "4i", 0.292, 0, 0.5136], ["Al", "4i", 0.3741, 0, 0.3668], ["Al", "4i", 0.3851, 0, 0.7718], ["Al", "4i", 0.4775, 0, 0.243], ["Al", "8j", 0.0362, 0.1882, 0.2055], ["Al", "8j", 0.0455, 0.1963, 0.6222], ["Al", "8j", 0.0689, 0.3162, 0.9906], ["Al", "8j", 0.1646, 0.3068, 0.8534], ["Al", "8j", 0.1812, 0.187, 0.3543], ["Al", "8j", 0.1899, 0.1869, 0.6177], ["Al", "8j", 0.2066, 0.3118, 0.1339]], "relaxed_in": "r²SCAN", "starting_structure": "a calculated one from the Materials Project"}, "ground_state": {"method": "r²SCAN", "program": "dft", "energy_above_hull_meV_per_atom": 20}, "notes_on_the_results": {"notes": ["By their coarse meshes of k-points, the list's energies can be several meV off.", "Spins are opposed in all of the Cr1–Cr2 pairs at 5.00 Å and in all of the Cr2–Cr2 pairs at 6.41 Å. The spins form alternating (101) layers, 4.1 Å apart.", "This is the lowest state found from 48 collinear starts. The list's distances and energies, per magnetic atom, are from rougher runs with fewer k-points, on the structure relaxed from parallel spins. With the full k-points, and relaxed only where that promised a gain, this state lies 10.2 meV per magnetic atom below parallel spins. The list leaves out further states, from −1.8 up. The atoms that count as magnetic here are 3/7 of the Cr."]}}